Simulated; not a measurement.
{"formula": "Pt2SnS6", "space_group": "C2/m", "property": "point defect", "of": {"defect": "Sn on Pt's site"}, "method": {"name": "r²SCAN+rVV10 supercell at one k-point, searched from several starting structures in PBEsol, corrected for its size, and set against HSE06's band edges", "program": "VASP 6.6.1, with our DFT code for the band edges and the permittivity, and pydefect 0.10.1 for the correction"}, "notes": ["Charges from +2 to −2 were calculated, in a supercell of 54 atoms whose images lie 10.7 Å apart. There, at one mean-value k-point, away from Γ, VASP relaxed 15 defect structures with PBEsol, and then, with r²SCAN+rVV10, the best at each charge that the defect held. A relaxation stops, often at its first step in the second functional, once it is predicted to gain under 4 meV more in the first or 8 meV in the second, and that gain is counted. One that runs out of steps may have up to 50 meV left. The size correction (after Kumagai and Oba) uses a static permittivity of 6.4 to 16.0 by axis.", "An electron that might trap itself beside it wasn't sought. Only the nearest neighbours are listed, so longer bonds may be left out.", "The remaining notes are on the crystal's structure and ground state.", "The gap in r²SCAN+rVV10 is typically 20 to 30% too narrow, by our tests."], "values": {"host_band_gap_eV": 1.93, "stable_charges": [0], "transition_levels": [], "formation_energy_with_fermi_level_at_valence_band_top_eV": {"0": 0.15}, "formation_energy_with_fermi_level_in_mid_gap_eV": 0.15, "growth_for_these_energies": {"favours_the_defect": "most", "chemical_potentials_from_elements_at_0_K_eV": {"Sn": -1.06, "Pt": -0.72}, "in_equilibrium_with": ["solid PtSn₂S₆ from our own calculations"]}, "opposite_growth": {"chemical_potentials_from_elements_at_0_K_eV": {"Sn": -1.13, "Pt": -0.74}, "in_equilibrium_with": ["solid PtS₂ from the Materials Project"], "adds_to_formation_energy_eV": 0.05}}, "structure": {"cell": {"a": 11.417, "b": 3.579, "c": 9.937, "beta": 113.78}, "sites": [["Pt", "4i", 0.3312, 0, 0.6641], ["Sn", "2a", 0, 0, 0], ["S", "4i", 0.0165, 0, 0.2647], ["S", "4i", 0.3206, 0, 0.42], ["S", "4i", 0.3257, 0, 0.9016]], "relaxed_in": "r²SCAN+rVV10", "starting_structure": "a calculated one from the Alexandria database"}, "ground_state": {"method": "r²SCAN+rVV10", "program": "our DFT code", "energy_above_hull_meV_per_atom": 0, "magnetic_order": "none"}, "notes_on_the_results": {"notes": ["Aligned by the mean electrostatic potential, HSE06's valence-band top lies 0.27 eV below r²SCAN+rVV10's, and its conduction-band bottom 0.26 eV above r²SCAN+rVV10's, whose gap is 1.40 eV with the supercell's settings. These values leave out spin–orbit coupling, which widens the ground state's gap by 0.02 eV. Unless it is said below, a deep level stays put while those edges move, so its depth changes by that edge's shift.", "The defect is neutral at every Fermi level, with no level in the gap.", "At a charge of 0, it has 6 S at 2.53 to 2.56 Å, where Pt had 6 S at 2.39 Å."], "on_the_method": {"known_error": "This sort of defect wasn't checked systematically, but donors' levels deeper than 0.1 eV were 0.4 eV from measured ones on average, and anion vacancies' 0.6 eV; formation energies were 0.5 eV off for Schottky and Frenkel pairs, nearly all in halides, and a like calculation of neutral oxygen vacancies was 0.8 eV off."}}, "run_times": {"this_property": ["Our DFT code, r²SCAN single point, 2 runs (9 atoms): 9 s (54 k-points) and 17 s (240 k-points) on 4 vCPUs (AMD EPYC).", "Our DFT code, r²SCAN single point with band energies, 4 runs (9 atoms, 54 k-points): from 10 s (bands at 15 k-points) to 17 s (bands at 103 k-points) on 4 vCPUs (AMD EPYC), summing to 50 s.", "Our DFT code, HSE06 single point with band energies (9 atoms, 120 k-points, bands at 8 k-points): 2.9 min on 16 vCPUs (Intel Xeon).", "Our DFT code, r²SCAN single point with band energies (9 atoms, 135 k-points, bands at 4 k-points): 14 s on 4 vCPUs (Intel Xeon).", "Our DFT code, r²SCAN DFPT Γ-point phonons, permittivity and Born charges with their ground state (9 atoms, 120 k-points, further k-points of its own for the field's response): 1.8 min on 16 vCPUs (Intel Xeon).", "pydefect, finite-size charge corrections, 13 runs: 2 to 4 s each on 4 vCPUs (Intel Xeon), summing to 33 s.", "Its runs, timed or not, include those on the perfect crystal, and any on an element, but not those behind its hull of competing phases."]}}